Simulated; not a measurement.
{"formula": "MnScInSe3", "space_group": "Cmcm", "property": "electric field gradients and quadrupole couplings", "method": {"name": "r²SCAN+rVV10", "program": "dft", "known_error": "In our tests on 74 crystals, none a known magnet or with a U, 83 quadrupole couplings lay typically 10% from the measured ones, but small ones can be far off, and in four salts with nearly degenerate d orbitals Fe's Mössbauer splittings were mostly 1.6 to 3 times too large."}, "notes": ["The gradients are for atoms at rest. Vzz is the tensor's principal value of largest size. A coupling is the size of eQVzz/h, for the isotope's tabulated quadrupole moment Q (Stone, IAEA, INDC(NDS)-0833, 2021). A site's number counts its element's sites in the structure's order.", "Spin–orbit coupling is left out, which can move the gradients at and beside In. In our tests it moved some heavy elements' by next to nothing, and Bi's in Bi₂Se₃ by over half.", "The gradients are those of the magnetic state, whose order, uneven filling of the orbitals or slight distortion can give a site a gradient or an asymmetry that the structure's symmetry forbids. Where it makes a site's atoms differ, the largest is given. An NQR line leaves out the hyperfine field of that order, which would split it.", "The remaining notes are on the crystal's structure and ground state.", "Without a U, the gap in r²SCAN+rVV10 of a compound with moments on an open d shell can be several times too narrow.", "r²SCAN+rVV10 can choose the wrong magnetic order, or give one to a crystal that really has none."], "caution": "Some of these results are doubtful; see the notes after them.", "values": {"sites": {"Mn": {"Vzz_1e21_V_per_m2": -4.48, "asymmetry": 0.02, "isotope": "55Mn", "quadrupole_coupling_size_MHz": 35.7, "highest_NQR_line_MHz": 10.7}, "Sc": {"Vzz_1e21_V_per_m2": 2.14, "asymmetry": 0.05, "isotope": "45Sc", "quadrupole_coupling_size_MHz": 11.4, "highest_NQR_line_MHz": 2.44}, "In": {"Vzz_1e21_V_per_m2": -2.1, "asymmetry": 0.67, "Vzz_axis": "along b", "isotope": "115In", "quadrupole_coupling_size_MHz": 39.1, "highest_NQR_line_MHz": 6.28}, "Se1": {"Vzz_1e21_V_per_m2": -3.22, "asymmetry": 1.0}, "Se2": {"Vzz_1e21_V_per_m2": 5.67, "asymmetry": 0.04}}}, "structure": {"cell": {"a": 3.919, "b": 13.971, "c": 10.567}, "sites": [["Mn", "4c", 0, 0.4426, 0.25], ["Sc", "4a", 0, 0, 0], ["In", "4c", 0, 0.738, 0.25], ["Se", "4c", 0, 0.057, 0.25], ["Se", "8f", 0, 0.3678, 0.0399]], "relaxed_in": "r²SCAN+rVV10", "starting_structure": "a calculated one from the Alexandria database"}, "ground_state": {"method": "r²SCAN+rVV10", "program": "dft", "energy_above_hull_meV_per_atom": 64, "magnetic_order": "antiferromagnetic"}, "notes_on_the_results": {"notes": ["By Löwdin's projections, In's p orbital along the axis of Vzz holds 0.38 electrons, and the two across it 0.33 each on average. These counts move charge from anions to cations, so they compare only between sites with like neighbours, and to about 0.03 electron. In our tests an imbalance of under 0.2 electron followed the gradient poorly.", "Where the asymmetry is near 1, Vzz's sign and axis say little."]}, "run_times": {"this_property": ["r²SCAN+rVV10 single point with electric field gradients (24 atoms, 72 k-points, spin-polarised): 63 s on 16 vCPUs (AMD EPYC).", "r²SCAN+rVV10 single point (24 atoms, 72 k-points, spin-polarised): 81 s on 16 vCPUs (AMD EPYC).", "Together these used 38 vCPU-minutes."]}}